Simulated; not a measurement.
{"formula": "PrAlO3", "space_group": "R-3c", "property": "the elastic constants, and the bulk, shear and Young's moduli", "method": {"name": "small strains, starting from the crystal as relaxed in rev-vdW-DF2", "program": "VASP 6.6.1", "run_in": "rev-vdW-DF2", "as_run": ["VASP strained the relaxed crystal, in rev-vdW-DF2."], "in_general": "The cell is strained slightly along each independent direction, its atoms are relaxed, and the elastic constants are read from the stresses, in the ground state's own method and magnetic order. The moduli are Hill's means for a dense polycrystal at 0 K. They say how a perfect crystal gives at first, and nothing of when it yields or breaks. Our DFT code, VASP or ABINIT gives the forces and stresses, and our own scripts fit the constants to them. Outside our DFT code they also relax the atoms, and they correct VASP's stress for its cutoff.", "caveats": ["Our PAW files hold the 4f electrons of Pr in the core, as those of a trivalent ion, so its 4f moments and levels are left out unless a method treats that shell by name."]}, "notes": ["VASP strained the relaxed crystal, in rev-vdW-DF2."], "structure": {"cell": {"a": 5.368, "c": 13.002}, "sites": [["Pr", "6a", 0, 0, 0.25], ["Al", "6b", 0, 0, 0], ["O", "18e", 0.4549, 0, 0.25]], "relaxed_in": "rev-vdW-DF2", "starting_structure": "a calculated one from the Materials Project"}, "values": {"bulk_modulus_in_GPa": 195, "shear_modulus_in_GPa": 118, "Young's_modulus_in_GPa": 294}, "notes_on_the_results": {"notes": ["Elastic constants in GPa (atoms relaxed under strains of about 1%, x along a and y in the plane of a and b): C₁₁ = 352, C₁₂ = 131, C₁₃ = 95.1, C₃₃ = 404, C₄₄ = 122, C₁₄ = 36.3.", "A polycrystal, by Hill's mean: bulk modulus 195 GPa, shear modulus 118 GPa, Young's modulus 294 GPa, Poisson's ratio 0.25."]}, "run_times": {"this_calculation": ["The learned potential PET-OMat, finite-difference Hessian to precondition DFT's relaxation, 5 runs (10 atoms): 10 to 13 s each on 4 vCPUs (AMD EPYC), summing to 60 s.", "VASP, rev-vdW-DF2 relaxation in a fixed cell for the elastic constants, 5 runs (10 atoms, 6×6×6 k-mesh): from 60 s (2 steps) to 4.2 min (4 steps) on 16 vCPUs, summing to 14 min.", "Together these used 3.8 vCPU-hours."]}}